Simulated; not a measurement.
{"formula": "AlGeI", "space_group": "Cmcm", "property": "relaxed structure and formation energy", "method": {"name": "r²SCAN+rVV10", "program": "dft", "known_error": "On layered crystals in our tests, it missed measured formation enthalpies by 0.08 eV per atom and volumes by 1.9% on average. Its competing phases and elements may have used any of our builds. Put on one zero, their energies agreed within 0.13 meV per atom in nine of ten, but about one magnetic run in fifty ended in another state."}, "notes": ["The values with spin–orbit coupling rest on a further run, with no atom moved. All the others leave it out.", "The hull is built from a list of measured and predicted phases of these elements, in the same method. Most of those were relaxed by a learned potential and then loosely by DFT, which in a few left the potential's cell as it was.", "The formation energy is relative to fcc Al, diamond Ge and solid I₂.", "Our list of phases has no other structure of this formula, so none was compared."], "caution": "Some of these results are doubtful; see the notes after them.", "structure": {"cell": {"a": 4.281, "b": 21.168, "c": 4}, "sites": [["Al", "4c", 0, 0.0912, 0.25], ["Ge", "4c", 0, 0.5347, 0.25], ["I", "4c", 0, 0.8222, 0.25]], "relaxed_in": "r²SCAN+rVV10", "before_relaxation": {"source": "a calculated one from the Alexandria database", "space_group": "P-1", "cell": {"a": 4.054, "b": 4.349, "c": 11.568, "alpha": 100.41, "beta": 90.63, "gamma": 90.02}, "sites": [["Al", "2i", 0.2443, 0.4167, 0.3285], ["Ge", "2i", 0.2479, 0.9677, 0.4345], ["I", "2i", 0.2607, 0.66, 0.8338]]}}, "values": {"formation_energy_eV_per_atom": -0.303, "energy_above_hull_meV_per_atom": 24, "cohesive_energy_eV_per_atom": 3.39, "band_gap_eV": 0.64, "gap_is_direct": true, "least_direct_gap_eV": 0.64, "density_g_per_cm3": 4.15, "volume_Å3_per_atom": 30.2, "magnetic_order": "none", "formation_energy_with_spin_orbit_eV_per_atom": -0.295, "band_gap_with_spin_orbit_eV": 0.63, "least_direct_gap_with_spin_orbit_eV": 0.63, "dimensions_of_bonding": 2, "is_polar": false, "nearest_neighbours_Å": {"Al–Ge": 2.45, "Al–I": 2.71}, "neighbours": {"Al": "2 Ge at 2.45 Å (122° apart) and 2 I at 2.71 Å [AlGe₂I₂ tetrahedron, angles 95 to 122°]", "Ge": "2 Al at 2.45 Å and 2 Ge at 2.48 Å", "I": "2 Al at 2.71 Å (95° apart)"}, "shortest_distances_of_other_pairs_Å": {"Al–Al": 4.0}, "lowest_mixture_of_other_formulas": [{"formula": "AlI3", "space_group": "P2_1/c", "share_of_atoms": 0.444, "formation_energy_eV_per_atom": -0.735, "structure_is_from": "the Materials Project"}, {"formula": "Ge", "share_of_atoms": 0.333}, {"formula": "Al", "share_of_atoms": 0.222}], "energy_above_that_mixture_meV_per_atom": 24}, "notes_on_the_results": {"notes": ["DFT reaches this structure both by itself and after a learned potential has taken the relaxation's first steps. No distortion of lower symmetry was looked for, except any that an order of spins or orbitals brings, so the crystal may be unstable against one.", "With a gap as narrow as this crystal's, r²SCAN+rVV10 can put the wrong valley lowest, as it does in Ge.", "The crystal's relaxation began in space group P-1 with 6 atoms in the primitive cell, and ended within 0.03 Å of the higher symmetry of space group Cmcm.", "The strongest bonds, judged by their lengths, form layers, and the shortest contact between those is I–I at 4.23 Å.", "No moments survive from a start with parallel spins.", "The band gap is direct, at the zone-boundary point k = (0, 1, 0). Here k is in the reciprocal axes of the conventional cell.", "At its size, the gap in r²SCAN+rVV10 is typically 20 to 40% too narrow, by our tests, and can be under half the real one."]}, "run_times": {"relaxation_and_ground_state": ["The learned potential PET-MAD, first guess at the structure, which DFT may not use (6 atoms): 16 s on 4 vCPUs (AMD EPYC).", "r²SCAN+rVV10 single point, 3 runs (6 atoms): from 8 s (80 k-points) to 18 s (48 k-points, spin-polarised) on 4 vCPUs (Intel Xeon), summing to 42 s.", "r²SCAN+rVV10 relaxation, 4 runs (6 atoms): from 7 s (210 k-points, 5 steps) to 15 s (112 k-points, 9 steps) on 16 vCPUs, summing to 40 s.", "r²SCAN+rVV10 single point with band energies (6 atoms, 140 k-points, bands at 191 k-points): 7 s on 16 vCPUs (Intel Xeon).", "r²SCAN+rVV10 single point with band energies (6 atoms, 140 k-points, bands at 37 k-points): 14 s on 4 vCPUs (Intel Xeon).", "r²SCAN+rVV10+SOC single point with band energies (6 atoms, 80 k-points, bands at 10 k-points): 9 s on 16 vCPUs (Intel Xeon).", "Together these used 20 vCPU-minutes."]}}